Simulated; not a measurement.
{"material": "HfO2 with La on 9.38% of the cation sites and V on 9.38% of the cation sites, stress-free", "series": ["Fluorite oxides with 3 La on cation sites and 3 V on cation sites, in a cell of 32 formula units, stress-free: the host changes", "HfO2 with 3 X on cation sites and 3 V on cation sites, in a cell of 32 formula units, stress-free: the element X changes", "HfO2 with n La on cation sites and n V on cation sites, in a cell of 32 formula units, stress-free: the number n changes"], "method": "Plane-wave PAW DFT in our DFT code, with static nuclei, in a neutral periodic cell of 32 formula units, Hf26La3V3O64. Structures were searched with the learned potential PET-MAD, which also proposed the steps, and relaxed on r²SCAN+rVV10's forces at the k-point (¼, ¼, ¼). Values in r²SCAN, PBEsol and LDA are each relaxed again in that functional, on its own lattice, and HSE06's are single points on the r²SCAN+rVV10 structures. Energies, gaps and charges are taken on four k-points that include Γ, after a search for lower electronic states, which also tries spin in the main method, and in the others if the gap is narrow. A gap is between the last filled and the first empty level there, a defect's included. The smooth cutoff is centred at 570 eV, or 510 eV in HSE06. The cell's edges are free and its angles held, but for the monoclinic phase's own. The polar phase's long axis is a, its polar and spacer layers alternate along b, and its polar axis is c. Space groups are those of the pure oxides. Each phase was tested for a plateau by relaxing its atoms further, towards 0.001 eV/Å, and then its cell if they moved, and any fall of over 0.5 meV per formula unit was kept. The cations are in one fixed quasi-random arrangement. Coordinations are Hoppe's effective ones, with their weighted bond lengths. The search for the tetragonal phase leans against forms in which Hf and Zr lose their eighth bond, and of two searches for a sevenfold phase, one that keeps it whole is preferred to one that half collapses. Two cells' levels are lined up by the mean electrostatic potential at their O atoms. There is no vibrational, surface or interface energy.", "known_errors": ["The checks against measurements give mean differences, for r²SCAN+rVV10 unless another method is named. Our marks were set beforehand. A value's is in brackets, and changes between compositions or stresses have to be within 50% of their size, with 80% going the right way.", "The polar phase's lattice constants, against measured ones of HfO2 with Ce, Y or Zr and of ZrO2: 0.6% off on 16 values (mark 1%). This met our marks.", "The HSE06 gap, against a film of Hf0.5Zr0.5O2: 6% too high on 1 value (mark 10%). This met our marks.", "The tetragonal phase's energy over the monoclinic's at 0 K, against the heats of that change in hot HfO2 and ZrO2: 28% too high on 2 values (mark 30%); the change is 98% off. This missed our marks.", "Whether the dopants with which one lab found a high remanent polarisation (Y, La, Sr, Ba, Nd, Sm and Er) favour polar over monoclinic HfO2, at 6.25%, more than those with a low one (Al, Ga, In, Mg, Co and Ni): 42 of 42 pairs go the right way. This met our marks. The order within either group wasn't tested.", "Which way HfO2's phases move with more Y, Sr, Ba, Mg or Ce, against experiment: 5 of 6 go the right way. This met our marks. The wrong one is Mg's.", "Other dopants weren't checked, nor the effects of vacancies or strain.", "VASP's r²SCAN+rVV10 differs by 6% on 23 energies (of 36 meV per formula unit on average).", "In undoped crystals, on 33 energies (of 47 meV per formula unit on average), the differences from the RPA are 6% for r²SCAN+rVV10, 33% for r²SCAN, 13% for PBEsol, 35% for LDA and 50% for HSE06.", "A doped cell's stress-free phases are searched twice, the second time harder. So a lower form may remain.", "Another quasi-random arrangement of the dopants changed 84 energies between phases by 24% on average, and 28 meV per formula unit at most."], "doubts": ["Some of these results are doubtful; see the notes after them."], "energy_over_the_polar_phase_meV_per_formula_unit": {"monoclinic (P2₁/c)": {"r²SCAN+rVV10": 13.0, "PBEsol": -2.1, "LDA": 5.2, "HSE06": 0.4, "methods_agree_on_the_sign": "no among these, but the polar phase isn't kept in r²SCAN"}, "antipolar orthorhombic (Pbca)": {"r²SCAN+rVV10": 24.2, "PBEsol": 25.5, "LDA": 12.3, "HSE06": 55.3, "methods_agree_on_the_sign": "yes among these, but the polar phase isn't kept in r²SCAN"}, "tetragonal (P4₂/nmc)": {"r²SCAN+rVV10": -25.1, "PBEsol": -22.7, "LDA": -30.5, "HSE06": -22.3, "methods_agree_on_the_sign": "yes among these, but the polar phase isn't kept in r²SCAN"}}, "lowest_of_these": {"r²SCAN+rVV10": "tetragonal", "PBEsol": "tetragonal", "LDA": "tetragonal", "HSE06": "tetragonal"}, "r²SCAN+rVV10_over_the_polar_phase_in_two_other_quasi_random_arrangements_searched_once_meV_per_formula_unit": ["no polar phase was found", "no polar phase was found"], "changes": {"from": "HfO2, stress-free", "the monoclinic (P2₁/c) phase's energy over the polar phase's, in meV per formula unit": {"r²SCAN+rVV10": 57.2, "PBEsol": 58.7, "LDA": 54.8, "HSE06": 69.7, "methods_agree_on_the_sign": "yes among these, but the polar phase isn't kept in r²SCAN"}, "the antipolar orthorhombic (Pbca) phase's energy over the polar phase's, in meV per formula unit": {"r²SCAN+rVV10": 44.0, "PBEsol": 42.2, "LDA": 30.9, "HSE06": 68.7, "methods_agree_on_the_sign": "yes among these, but the polar phase isn't kept in r²SCAN"}, "the tetragonal (P4₂/nmc) phase's energy over the polar phase's, in meV per formula unit": {"r²SCAN+rVV10": -106.4, "PBEsol": -98.0, "LDA": -98.8, "HSE06": -99.5, "methods_agree_on_the_sign": "yes among these, but the polar phase isn't kept in r²SCAN"}, "the polar phase's gap, in eV": {"r²SCAN+rVV10": -2.7, "PBEsol": -2.37, "LDA": -2.62, "HSE06": -2.69, "methods_agree_on_the_sign": "yes among these, but the polar phase isn't kept in r²SCAN"}, "the polar phase's last filled and first empty levels, in eV": {"HSE06": [0.07, -2.62]}}, "phases": {"polar orthorhombic (Pca2₁)": {"search": "PET-MAD relaxed 51 starts, of which 50 kept this phase, and r²SCAN+rVV10 refined 2.", "r²SCAN+rVV10": {"a_b_c_A": [5.368, 5.046, 5.1], "volume_per_cation_site_A3": 34.53, "by_element": {"La": {"coordination": 6.8, "bond_A": 2.385, "bader_charge_e": 2.15}, "Hf": {"coordination": 6.2, "bond_A": 2.116, "bader_charge_e": 2.73}, "V": {"coordination": 4.5, "bond_A": 1.807, "bader_charge_e": 2.34}, "O": {"coordination": 2.9, "bond_A": 2.074, "bader_charge_e": -1.32}}, "mean_anion_shifts_from_fluorite_A": {"tetragonal_along_a": 0.394, "polar_along_c": 0.18, "antipolar_along_c": 0.256}, "rms_shift_from_the_pure_phase_A": 0.3}, "PBEsol": {"a_b_c_A": [5.361, 5.044, 5.095]}, "LDA": {"a_b_c_A": [5.266, 4.997, 5.052]}, "gap_eV": {"r²SCAN+rVV10": 2.28, "PBEsol": 2.01, "LDA": 1.75, "HSE06": 3.45}}, "monoclinic (P2₁/c)": {"search": "PET-MAD relaxed 51 starts, of which 51 kept this phase, and r²SCAN+rVV10 refined 2.", "r²SCAN+rVV10": {"a_b_c_A": [5.349, 5.12, 5.179], "angles_deg": [90.0, 90.0, 97.5], "volume_per_cation_site_A3": 35.16, "by_element": {"La": {"coordination": 6.4, "bond_A": 2.349, "bader_charge_e": 2.14}, "Hf": {"coordination": 6.4, "bond_A": 2.12, "bader_charge_e": 2.72}, "V": {"coordination": 4.4, "bond_A": 1.813, "bader_charge_e": 2.36}, "O": {"coordination": 3.0, "bond_A": 2.079, "bader_charge_e": -1.31}}}, "r²SCAN": {"a_b_c_A": [5.391, 5.143, 5.179], "angles_deg": [90.0, 90.0, 97.6]}, "PBEsol": {"a_b_c_A": [5.351, 5.124, 5.179], "angles_deg": [90.0, 90.0, 98.0]}, "LDA": {"a_b_c_A": [5.278, 5.072, 5.145], "angles_deg": [90.0, 90.0, 97.9]}, "gap_eV": {"r²SCAN+rVV10": 2.23, "r²SCAN": 2.32, "PBEsol": 1.99, "LDA": 1.91, "HSE06": 3.34}, "last_filled_and_first_empty_levels'_shifts_from_the_polar_phase_eV": {"HSE06": [0.02, -0.08]}}, "antipolar orthorhombic (Pbca)": {"search": "PET-MAD relaxed 67 starts, of which 67 kept this phase, and r²SCAN+rVV10 refined 4.", "r²SCAN+rVV10": {"a_b_c_A": [5.243, 5.027, 5.086], "volume_per_cation_site_A3": 33.51, "by_element": {"La": {"coordination": 6.9, "bond_A": 2.382, "bader_charge_e": 2.15}, "Hf": {"coordination": 6.7, "bond_A": 2.134, "bader_charge_e": 2.72}, "V": {"coordination": 4.4, "bond_A": 1.84, "bader_charge_e": 2.34}, "O": {"coordination": 3.1, "bond_A": 2.097, "bader_charge_e": -1.32}}}, "r²SCAN": {"a_b_c_A": [5.264, 5.047, 5.106]}, "PBEsol": {"a_b_c_A": [5.24, 5.025, 5.084]}, "LDA": {"a_b_c_A": [5.189, 4.978, 5.033]}, "gap_eV": {"r²SCAN+rVV10": 1.48, "r²SCAN": 1.54, "PBEsol": 1.31, "LDA": 1.26, "HSE06": 2.58}, "last_filled_and_first_empty_levels'_shifts_from_the_polar_phase_eV": {"HSE06": [0.4, -0.46]}}, "tetragonal (P4₂/nmc)": {"search": "PET-MAD relaxed 51 starts, of which 51 kept this phase, and r²SCAN+rVV10 refined 4.", "r²SCAN+rVV10": {"a_b_c_A": [5.133, 5.207, 5.105], "volume_per_cation_site_A3": 34.11, "by_element": {"La": {"coordination": 7.7, "bond_A": 2.426, "bader_charge_e": 2.16}, "Hf": {"coordination": 6.4, "bond_A": 2.127, "bader_charge_e": 2.73}, "V": {"coordination": 4.0, "bond_A": 1.751, "bader_charge_e": 2.32}, "O": {"coordination": 2.8, "bond_A": 2.068, "bader_charge_e": -1.32}}, "rms_shift_from_the_pure_phase_A": 0.31, "share_of_Hf_and_Zr_with_eight_bonds_of_those_that_vacancies_allow": 0.62}, "r²SCAN": {"a_b_c_A": [5.144, 5.235, 5.122]}, "PBEsol": {"a_b_c_A": [5.131, 5.199, 5.103]}, "LDA": {"a_b_c_A": [5.092, 5.128, 5.057]}, "gap_eV": {"r²SCAN+rVV10": 2.48, "r²SCAN": 2.52, "PBEsol": 2.22, "LDA": 2.14, "HSE06": 3.66}, "last_filled_and_first_empty_levels'_shifts_from_the_polar_phase_eV": {"HSE06": [0.04, 0.24]}}, "non-polar orthorhombic (Pbcn)": {"search": "PET-MAD relaxed 59 starts, of which 59 kept this phase, and r²SCAN+rVV10 refined 5.", "not_found": "In r²SCAN+rVV10 it distorted past our own limits for counting it as that phase. It ended 0.40 Å rms from the pure Pbcn phase, with 6 atoms over 0.7 Å from its sites, and 48% of the way to the polar phase. That end lies at +5.6 meV per formula unit from the polar phase."}}, "r²SCAN+rVV10_structure_of_the_polar_phase": {"cell_A": [[10.736, 0.0, 0.0], [0.0, 10.091, 0.0], [0.0, 0.0, 10.2]], "fractional_positions": {"La": "0.0027 0.0078 0.0117; 0.4924 0.2565 0.2465; 0.5028 0.5151 0.4983", "Hf": "0.0192 0.9963 0.5014; 0.9997 0.2451 0.2675; 0.9881 0.2429 0.7493; 0.0174 0.5045 0.0060; 0.0172 0.4972 0.5010; 0.9946 0.7377 0.2505; 0.9759 0.7363 0.7371; 0.2418 0.0105 0.2487; 0.2314 0.0040 0.7567; 0.2605 0.2422 0.9938; 0.2718 0.2256 0.5069; 0.2291 0.5137 0.7559; 0.2645 0.7419 0.0140; 0.2619 0.7419 0.4995; 0.5173 0.0203 0.9929; 0.5189 0.9945 0.4958; 0.4775 0.2478 0.7561; 0.5134 0.5310 0.9835; 0.5003 0.7555 0.2328; 0.7368 0.0200 0.2462; 0.7539 0.9905 0.7587; 0.7619 0.2616 0.9895; 0.7709 0.2185 0.5093; 0.7346 0.5032 0.7352; 0.7778 0.7557 0.9950; 0.7683 0.7340 0.4747", "V": "0.2179 0.4990 0.2656; 0.4593 0.7593 0.7578; 0.7205 0.4899 0.2622", "O": "0.1440 0.1599 0.1394; 0.1196 0.1349 0.3824; 0.1401 0.1344 0.6297; 0.1218 0.1563 0.8737; 0.0551 0.4181 0.1882; 0.1755 0.3934 0.4085; 0.0735 0.4021 0.6701; 0.1769 0.4111 0.9294; 0.1576 0.6260 0.1390; 0.1024 0.6330 0.3793; 0.1388 0.6373 0.6226; 0.0954 0.6420 0.8749; 0.0919 0.8937 0.1883; 0.1843 0.9024 0.4280; 0.0704 0.8987 0.6712; 0.1861 0.8996 0.9210; 0.3758 0.1118 0.1152; 0.3681 0.0821 0.3829; 0.3977 0.1079 0.6263; 0.3619 0.1093 0.8724; 0.2965 0.3875 0.1751; 0.4164 0.3234 0.4394; 0.3175 0.3497 0.6801; 0.4270 0.3491 0.9350; 0.4068 0.6335 0.1122; 0.3280 0.5971 0.3541; 0.3796 0.6276 0.6446; 0.3448 0.6133 0.8829; 0.3325 0.8543 0.1700; 0.4366 0.8176 0.4251; 0.3156 0.8495 0.6708; 0.4289 0.8484 0.9066; 0.6469 0.1475 0.1110; 0.6251 0.1321 0.3834; 0.6532 0.0971 0.6221; 0.6087 0.1531 0.8712; 0.5802 0.4518 0.1701; 0.6918 0.3815 0.3880; 0.5849 0.3805 0.6704; 0.6741 0.4225 0.9171; 0.6337 0.6752 0.0810; 0.6263 0.6396 0.3382; 0.6677 0.6202 0.5942; 0.5722 0.6425 0.8207; 0.5714 0.9264 0.1686; 0.6749 0.8936 0.4044; 0.5527 0.8644 0.6727; 0.6698 0.9110 0.9196; 0.8777 0.1596 0.1410; 0.8712 0.0951 0.3807; 0.8994 0.1054 0.6267; 0.8516 0.1291 0.8684; 0.8115 0.4081 0.1511; 0.9289 0.3346 0.4311; 0.8246 0.3399 0.6677; 0.9283 0.3551 0.9165; 0.9200 0.6544 0.0900; 0.8532 0.5970 0.3406; 0.8962 0.6041 0.6061; 0.8416 0.6214 0.8548; 0.8361 0.8764 0.1535; 0.9344 0.8352 0.4156; 0.8161 0.8431 0.6432; 0.9002 0.8668 0.8716"}}, "notes_on_the_results": {"doubts": ["The cell that is listed as the polar phase is strongly distorted, and lies 25% of the way to the tetragonal phase. The other energies count from it.", "In r²SCAN, the polar phase relaxed to a structure nearer to the Pbcn phase. It ended 0.37 Å rms from the pure Pbcn phase, with 5 atoms over 0.7 Å from its sites, and 49% of the way to the polar phase.", "The cell that is listed as tetragonal is so only on average. It has distorted with the cell's own period, and only 62% of the Hf and Zr that could have eight bonds keep them. An undistorted tetragonal phase would lie higher."]}, "run_times": ["one phase's search with PET-MAD, and its r²SCAN+rVV10 relaxations in our DFT code, 20 runs (96 atoms): 148 to 1,115 s each on 8 vCPUs (AMD EPYC, AMD EPYC 9755, Intel Xeon, Intel Xeon 6975P-C, Intel Xeon Platinum 8124M).", "tighter r²SCAN+rVV10 relaxations of the phases in our DFT code, 10 runs (96 atoms): 72 to 121 s each on 8 vCPUs (AMD EPYC 9755).", "r²SCAN+rVV10 single points in our DFT code, with a search for lower electronic states and Bader charges (96 atoms): 2,932 s on 8 vCPUs (AMD EPYC 9755).", "the phases, bands and saddle relaxed again in r²SCAN, in our DFT code, with steps from PET-MAD (96 atoms): 554 s on 8 vCPUs (AMD EPYC 9755).", "tighter r²SCAN relaxations of the phases in our DFT code (96 atoms): 237 s on 8 vCPUs (AMD EPYC 9755).", "r²SCAN single points in our DFT code, with a search for lower electronic states (96 atoms): 362 s on 8 vCPUs (AMD EPYC 9755).", "the phases, bands and saddle relaxed again in PBEsol, in our DFT code, with steps from PET-MAD (96 atoms): 4,053 s on 8 vCPUs (AMD EPYC 9755).", "tighter PBEsol relaxations of the phases in our DFT code (96 atoms): 249 s on 8 vCPUs (AMD EPYC 9755).", "PBEsol single points in our DFT code, with a search for lower electronic states (96 atoms): 261 s on 8 vCPUs (AMD EPYC 9755).", "the phases, bands and saddle relaxed again in LDA, in our DFT code, with steps from PET-MAD (96 atoms): 6,610 s on 8 vCPUs (AMD EPYC 9755).", "tighter LDA relaxations of the phases in our DFT code (96 atoms): 299 s on 8 vCPUs (AMD EPYC 9755).", "LDA single points in our DFT code, with a search for lower electronic states (96 atoms): 263 s on 8 vCPUs (AMD EPYC 9755).", "HSE06 single points in our DFT code, with a search for lower electronic states, 3 runs (96 atoms): 15 to 101 s each on one H100."]}